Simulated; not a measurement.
{"formula": "CsGaCrF6", "space_group": "Imma", "property": "Bader charges", "method": {"name": "r²SCAN+U (U = 1 eV on Cr), with Bader's analysis of the density", "program": "our DFT code", "known_error": "In our tests on over 100 crystals, our DFT code's and VASP's mean charges of an element differed by 0.01 e in the median, and by about 0.3 e at most, in perchlorates, where our DFT code's match a calculation with all the electrons."}, "notes": ["A Bader charge is not an oxidation state: in a salt it's usually smaller, and in an alloy it also counts how the atoms share the space.", "Our own script averages the atoms' charges, and gives any maximum of the density on a bond between two like atoms of a non-metal or metalloid to those atoms.", "The remaining notes are on the crystal's structure and ground state.", "In our tests on five chlorides and bromides, the gap in r²SCAN with a U was up to 1.5 eV too narrow. We have tested no fluoride, whose gap may be several eV too narrow.", "r²SCAN+U can choose the wrong magnetic order, or give one to a crystal that really has none."], "caution": "The crystal's structure or ground state is in some doubt; see the notes after the results.", "values": {"mean_charges_e": {"Cs": 0.95, "Ga": 2.21, "Cr": 1.63, "F": -0.8}, "mean_basin_volumes_Å3": {"Cs": 37.7, "Ga": 6.4, "Cr": 10.3, "F": 14.6}}, "structure": {"cell": {"a": 7.229, "b": 7.528, "c": 10.459}, "sites": [["Cs", "4e", 0, 0.25, 0.6335], ["Ga", "4a", 0, 0, 0], ["Cr", "4c", 0.25, 0.25, 0.25], ["F", "4e", 0, 0.25, 0.3254], ["F", "4e", 0, 0.25, 0.9595], ["F", "16j", 0.1841, 0.0308, 0.124]], "relaxed_in": "r²SCAN+U (U = 1 eV on Cr)", "starting_structure": "a calculated one from the Alexandria database"}, "ground_state": {"method": "r²SCAN+U", "program": "our DFT code", "energy_above_hull_meV_per_atom": 12, "magnetic_order": "ferromagnetic", "kind_of_order_is_decided_in_this_method": false}, "notes_on_the_results": {"notes": ["The remaining notes are on the crystal's structure and ground state.", "The magnetic order is undecided, since the lowest states are too close to rank with confidence.", "The gap depends on the order: in r²SCAN+U and on the same k-points, another state, with opposed spins and no net moment, has a gap that is 0.19 eV wider."]}, "run_times": {"this_property": ["Our DFT code, r²SCAN+U single point with Bader charges (18 atoms, 192 k-points, spin-polarised): 15 s on 16 vCPUs (AMD EPYC)."]}}